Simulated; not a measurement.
{"formula": "La2Pt3InSn4", "space_group": "P-4m2", "property": "Bader charges", "method": {"name": "r²SCAN, with Bader's analysis of the density", "program": "our DFT code", "known_error": "In our tests on over 100 crystals, our DFT code's and VASP's mean charges of an element differed by 0.01 e in the median, and by about 0.3 e at most, in perchlorates, where our DFT code's match a calculation with all the electrons."}, "notes": ["Sites are numbered by element in the order of the structure's list, and are given only where an element's atoms differ by 0.05 e or more.", "A Bader charge is not an oxidation state: in a salt it's usually smaller, and in an alloy it also counts how the atoms share the space.", "Our own script averages the atoms' charges, and gives any maximum of the density on a bond between two like atoms of a non-metal or metalloid to those atoms.", "Electrons between the atoms, as in an electride, count as an atom's unless the density has a maximum there.", "The values leave out spin–orbit coupling."], "values": {"mean_charges_e": {"La": 1.59, "Pt": -1.44, "In": 0.15, "Sn": 0.25}, "charges_of_unlike_sites_e": {"Pt1": -1.25, "Pt2": -1.53, "Sn1": 0.5, "Sn2": 0.5, "Sn3": 0.0}, "mean_basin_volumes_Å3": {"La": 23.6, "Pt": 26.7, "In": 21.8, "Sn": 21.6}}, "structure": {"cell": {"a": 4.564, "c": 11.299}, "sites": [["La", "2g", 0, 0.5, 0.2564], ["Pt", "1a", 0, 0, 0], ["Pt", "2g", 0, 0.5, 0.6245], ["In", "1b", 0.5, 0.5, 0], ["Sn", "1c", 0.5, 0.5, 0.5], ["Sn", "1d", 0, 0, 0.5], ["Sn", "2g", 0, 0.5, 0.8547]], "relaxed_in": "r²SCAN", "starting_structure": "a calculated one from the Alexandria database"}, "ground_state": {"method": "r²SCAN", "program": "our DFT code", "energy_above_hull_meV_per_atom": 61, "magnetic_order": "none"}, "run_times": {"this_property": ["Our DFT code, r²SCAN single point with Bader charges (10 atoms, 384 k-points): 45 s on 4 vCPUs (AMD EPYC)."]}}